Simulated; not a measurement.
{"formula": "Y4ZnGa3", "space_group": "P4/mmm", "property": "orbital make-up of the electronic states", "method": {"name": "r²SCAN, with Löwdin's projections of the states", "program": "our DFT code", "known_error": "In our tests on 61 crystals, our DFT code and VASP agreed within 0.05 eV on a centre and 1 point on a share nine times in ten, but another choice of orbitals often changes a share by 10 to 60% of itself, and typically moves a centre by 0.1 eV, or by 0.3 for an early metal's d and 0.7 for a metal's p."}, "notes": ["Our DFT code projects the states on free atoms' orbitals, made orthogonal by Löwdin's method, and our own script averages over energy, so counts and shares are approximate.", "A shell's centre is the mean energy of the middle 80% of its filled states, over all its element's atoms, and its marks are the means around their 10% and 90% points. Its count includes its share of the bonds, so a formally empty shell has one too.", "In our tests against measurement (in arXiv:1505.05245 and arXiv:2007.11150), r²SCAN put the d states of Zn and Cd 1.6 to 3.2 eV too high.", "Energies are from the Fermi level, and states are counted down to −17 eV. A shell may have gaps between its marks, so its centre is a mean and needn't be a level. Weight in a distant band can pull a mark far out, and the centre too.", "Densities of states are of both spins, and are converged to about 5%, except beside narrow peaks and in dips. Those at the Fermi level are averaged over about 0.1 eV, so beside a steep edge they take in its tail.", "The rest of the states lies in shells that aren't named, such as most elements' outer s, or in no orbital, as between the atoms. Most metals' empty p shells aren't projected on, so their neighbours' counts and shares take in part of that weight.", "The d shell of Y is wide enough to take in part of the neighbours' states, so its weight in the filled states and at the Fermi level can be too high."], "caution": "The crystal's structure or ground state is in some doubt; see the notes after the results.", "structure": {"cell": {"a": 5.038, "c": 7.119}, "sites": [["Y", "4i", 0, 0.5, 0.2491], ["Zn", "1a", 0, 0, 0], ["Ga", "1b", 0, 0, 0.5], ["Ga", "1c", 0.5, 0.5, 0], ["Ga", "1d", 0.5, 0.5, 0.5]], "relaxed_in": "r²SCAN", "starting_structure": "a calculated one from the Alexandria database"}, "values": {"filled_shells": {"Y 4d": {"electrons_per_atom": 2.2, "centre_eV": -2.05, "lower_mark_eV": -5.9, "upper_mark_eV": -0.2}, "Zn 3d": {"electrons_per_atom": 9.9, "centre_eV": -7.34, "lower_mark_eV": -7.4, "upper_mark_eV": -7.3}, "Ga 4s": {"electrons_per_atom": 1.2, "centre_eV": -6.39, "lower_mark_eV": -7.7, "upper_mark_eV": -3.8}, "Ga 4p": {"electrons_per_atom": 2.3, "centre_eV": -2.0, "lower_mark_eV": -4.8, "upper_mark_eV": -0.7}}, "states_at_the_fermi_level_per_eV_per_atom": 0.47, "mean_states_per_eV_per_atom_in_ranges_from_the_fermi_level": {"−1.5 to 0 eV": 0.58, "−0.3 to 0 eV": 0.63, "0 to 0.3 eV": 0.33, "0 to 1.5 eV": 0.79}, "shares_at_the_fermi_level_percent": {"Y 4d": 73, "Ga 4p": 16, "Ga 4s": 3, "the rest": 8}, "states_at_the_fermi_level_per_eV_per_atom_of_its_element": {"Y 4d": 0.68, "Zn 3d": 0.011, "Ga 4s": 0.035, "Ga 4p": 0.2}}, "ground_state": {"method": "r²SCAN", "program": "our DFT code", "energy_above_hull_meV_per_atom": 68, "magnetic_order": "none"}, "notes_on_the_results": {"notes": ["Within 1.5 eV of the Fermi level the density of states, per eV and atom and averaged over about 0.1 eV, is highest (1.57) at +1.15 eV. Within 1.5 eV of the Fermi level it is lowest (0.30) at +0.20 eV.", "The remaining notes are on the crystal's structure and ground state.", "Another structure of this formula, one from the Materials Project in space group Imm2, lies 54 meV per atom below the crystal."]}, "run_times": {"this_property": ["Our DFT code, r²SCAN single point with density of states (8 atoms, 245 k-points, 1,521-point k-mesh for the density of states): 59 s on 4 vCPUs (Intel Xeon)."]}}